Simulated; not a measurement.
{"material": "amorphous Y₀.₉Al₀.₁O₁.₅ on 4H-SiC", "family": "amorphous insulators on GaN and silicon carbide", "design": {"channel": "4H-SiC", "host": "Y", "guest": "Al", "share": 0.1, "nitrogen": 0}, "what": "one periodic stack of amorphous Y₀.₉Al₀.₁O₁.₅ and 4H-SiC(0001), with two interfaces", "formula": "Al4Y34C120H24O69Si120", "method": "Quenched from the melt with the learned potential PET-MAD, and partly relaxed in r²SCAN with the channel's inner planes held. The barriers use this stack's line-up, HSE06 edges for the channel, and dielectric-dependent PBE0 edges for the vibrating glass. The channel is two mirrored halves, whose backs are capped with hydrogen and face each other across a gap.", "check_against_measurements": {"summary": "Barriers for holes were compared with 18 photoemission values from three groups, mostly of simple oxides on GaN. A change of insulator within one group's values was 0.63 eV off, against 1.03 eV for predicting no change, but among the metal oxides alone it was hardly better than predicting no change. Barriers for electrons failed the same check (1.6 eV off, no better than no change), and oxynitrides, the interface's own dipole and the other properties are unchecked.", "properties": {"barrier for holes": {"bar": "missed, with an error in a change of 0.63 eV, where 0.5 was allowed and predicting no change gives 1.03", "least_change_taken_as_resolved": "0.65 eV"}}, "failed": {"barrier for electrons": "an error in a change of 1.63 eV, against a bar of 0.50 and 1.60 for predicting no change"}}, "known_limit": "Against 12 measured cases on GaN and SiC, ten of this method's conduction edges were within about 0.8 eV, as often high as low. MgO's was about 3 eV too low, and that of an oxide of Al and Ti 1.5 eV too high. So a change in the barrier for electrons between insulators was no better than predicting none.", "caveats": ["By our own rule, a cell is partly crystallised if its cations' strongest Bragg peak is over half a perfect crystal's. Glassy ones have 0.15 to 0.4 of it, and some lie between.", "The hybrid's gaps of these glasses can miss those of real films by about 2 eV either way. Silica's is 9.9 eV against a measured 8.9 (Afanas'ev and Stesmans, 2000), and MgO's barriers on GaN are 2.3 eV for holes and 0.1 for electrons, against a measured 1.2 and 2.8 (Supardan and colleagues, 2019)."], "quench_ps": 13.8, "partly_crystallised": false, "strongest_bragg_peak_of_the_cations": 0.385, "barriers_ev": {"electrons": 0.555, "holes": 2.152}, "r2scan_gap_at_one_k_point_ev": 0.749, "largest_force_left_ev_angstrom": 0.07, "structure_from_learned_potential": {"lattice_angstrom": [[9.228, 5.328, 0.0], [-9.228, 5.328, 0.0], [0.0, 0.0, 45.3]], "sites_fractional": [["Si", 0.0043, 0.5064, 0.6054], ["Si", 0.1682, 0.8383, 0.606], ["Si", 0.0045, 0.0063, 0.6045], ["Si", 0.1708, 0.3393, 0.6061], ["Si", 0.3419, 0.6741, 0.6038], ["Si", 0.3431, 0.1748, 0.6056], ["Si", 0.5044, 0.5057, 0.6044], ["Si", 0.671, 0.839, 0.6046], ["Si", 0.5039, 0.0031, 0.6076], ["Si", 0.6672, 0.3377, 0.606], ["Si", 0.8373, 0.6725, 0.6055], ["Si", 0.8398, 0.174, 0.6077], ["C", 0.1707, 0.6724, 0.5917], ["C", 0.3372, 0.0034, 0.5924], ["C", 0.1723, 0.1723, 0.5923], ["C", 0.3359, 0.5034, 0.5909], ["C", 0.507, 0.8411, 0.591], ["C", 0.5047, 0.3389, 0.5904], ["C", 0.6718, 0.6729, 0.5911], ["C", 0.8374, 0.0068, 0.5916], ["C", 0.6703, 0.1706, 0.5932], ["C", 0.836, 0.5047, 0.5923], ["C", 0.0029, 0.838, 0.5912], ["C", 0.0036, 0.3386, 0.592], ["Si", 0.1671, 0.6676, 0.5497], ["Si", 0.3342, 0.0004, 0.5501], ["Si", 0.1677, 0.1678, 0.5498], ["Si", 0.3332, 0.5, 0.5494], ["Si", 0.5015, 0.8352, 0.5493], ["Si", 0.5007, 0.3339, 0.5493], ["Si", 0.6677, 0.6678, 0.5494], ["Si", 0.8337, 0.0015, 0.5496], ["Si", 0.6671, 0.167, 0.5505], ["Si", 0.8334, 0.5007, 0.5498], ["Si", 0.0004, 0.834, 0.5494], ["Si", 0.0004, 0.3341, 0.5499], ["C", 0.1667, 0.5, 0.5356], ["C", 0.3333, 0.8333, 0.5356], ["C", 0.1667, 1.0, 0.5356], ["C", 0.3333, 0.3333, 0.5356], ["C", 0.5, 0.6667, 0.5356], ["C", 0.5, 0.1667, 0.5356], ["C", 0.6667, 0.5, 0.5356], ["C", 0.8333, 0.8333, 0.5356], ["C", 0.6667, 1.0, 0.5356], ["C", 0.8333, 0.3333, 0.5356], ["C", 0.0, 0.6667, 0.5356], ["C", 0.0, 0.1667, 0.5356], ["Si", 0.1667, 0.5, 0.4938], ["Si", 0.3333, 0.8333, 0.4938], ["Si", 0.1667, 1.0, 0.4938], ["Si", 0.3333, 0.3333, 0.4938], ["Si", 0.5, 0.6667, 0.4938], ["Si", 0.5, 0.1667, 0.4938], ["Si", 0.6667, 0.5, 0.4938], ["Si", 0.8333, 0.8333, 0.4938], ["Si", 0.6667, 1.0, 0.4938], ["Si", 0.8333, 0.3333, 0.4938], ["Si", 0.0, 0.6667, 0.4938], ["Si", 0.0, 0.1667, 0.4938], ["C", 0.1667, 0.6667, 0.4799], ["C", 0.3333, 0.0, 0.4799], ["C", 0.1667, 0.1667, 0.4799], ["C", 0.3333, 0.5, 0.4799], ["C", 0.5, 0.8333, 0.4799], ["C", 0.5, 0.3333, 0.4799], ["C", 0.6667, 0.6667, 0.4799], ["C", 0.8333, 0.0, 0.4799], ["C", 0.6667, 0.1667, 0.4799], ["C", 0.8333, 0.5, 0.4799], ["C", 0.0, 0.8333, 0.4799], ["C", 0.0, 0.3333, 0.4799], ["Si", 0.1667, 0.6667, 0.4382], ["Si", 0.3333, 0.0, 0.4382], ["Si", 0.1667, 0.1667, 0.4382], ["Si", 0.3333, 0.5, 0.4382], ["Si", 0.5, 0.8333, 0.4382], ["Si", 0.5, 0.3333, 0.4382], ["Si", 0.6667, 0.6667, 0.4382], ["Si", 0.8333, 0.0, 0.4382], ["Si", 0.6667, 0.1667, 0.4382], ["Si", 0.8333, 0.5, 0.4382], ["Si", 0.0, 0.8333, 0.4382], ["Si", 0.0, 0.3333, 0.4382], ["C", 1.0, 0.5, 0.4244], ["C", 0.1667, 0.8333, 0.4244], ["C", 0.0, 0.0, 0.4244], ["C", 0.1667, 0.3333, 0.4244], ["C", 0.3333, 0.6667, 0.4244], ["C", 0.3333, 0.1667, 0.4244], ["C", 0.5, 0.5, 0.4244], ["C", 0.6667, 0.8333, 0.4244], ["C", 0.5, 1.0, 0.4244], ["C", 0.6667, 0.3333, 0.4244], ["C", 0.8333, 0.6667, 0.4244], ["C", 0.8333, 0.1667, 0.4244], ["Si", 1.0, 0.5, 0.3826], ["Si", 0.1667, 0.8333, 0.3826], ["Si", 0.0, 0.0, 0.3826], ["Si", 0.1667, 0.3333, 0.3826], ["Si", 0.3333, 0.6667, 0.3826], ["Si", 0.3333, 0.1667, 0.3826], ["Si", 0.5, 0.5, 0.3826], ["Si", 0.6667, 0.8333, 0.3826], ["Si", 0.5, 1.0, 0.3826], ["Si", 0.6667, 0.3333, 0.3826], ["Si", 0.8333, 0.6667, 0.3826], ["Si", 0.8333, 0.1667, 0.3826], ["C", 0.1667, 0.6667, 0.3687], ["C", 0.3333, 0.0, 0.3687], ["C", 0.1667, 0.1667, 0.3687], ["C", 0.3333, 0.5, 0.3687], ["C", 0.5, 0.8333, 0.3687], ["C", 0.5, 0.3333, 0.3687], ["C", 0.6667, 0.6667, 0.3687], ["C", 0.8333, 0.0, 0.3687], ["C", 0.6667, 0.1667, 0.3687], ["C", 0.8333, 0.5, 0.3687], ["C", 0.0, 0.8333, 0.3687], ["C", 0.0, 0.3333, 0.3687], ["H", 0.1667, 0.6667, 0.3451], ["H", 0.3333, 0.0, 0.3451], ["H", 0.1667, 0.1667, 0.3451], ["H", 0.3333, 0.5, 0.3451], ["H", 0.5, 0.8333, 0.3451], ["H", 0.5, 0.3333, 0.3451], ["H", 0.6667, 0.6667, 0.3451], ["H", 0.8333, 0.0, 0.3451], ["H", 0.6667, 0.1667, 0.3451], ["H", 0.8333, 0.5, 0.3451], ["H", 0.0, 0.8333, 0.3451], ["H", 0.0, 0.3333, 0.3451], ["Si", 0.9944, 0.4994, 0.9982], ["Si", 0.1607, 0.8309, 0.9996], ["Si", 0.9987, 0.0006, 0.9991], ["Si", 0.1658, 0.3346, 0.9971], ["Si", 0.3301, 0.6714, 0.9997], ["Si", 0.3318, 0.1652, 0.998], ["Si", 0.4951, 0.4998, 0.9996], ["Si", 0.6627, 0.8322, 0.0049], ["Si", 0.506, 0.0052, 0.0003], ["Si", 0.667, 0.3344, 0.0002], ["Si", 0.8264, 0.6705, 0.001], ["Si", 0.8328, 0.1637, 1.0], ["C", 0.162, 0.6659, 0.0137], ["C", 0.3323, 0.9993, 0.0128], ["C", 0.1663, 0.1677, 0.0125], ["C", 0.3299, 0.502, 0.0131], ["C", 0.4973, 0.8353, 0.0149], ["C", 0.497, 0.3326, 0.0131], ["C", 0.6594, 0.6638, 0.0155], ["C", 0.8333, 0.9987, 0.0149], ["C", 0.6694, 0.1697, 0.0148], ["C", 0.8308, 0.5031, 0.0139], ["C", 0.9977, 0.8349, 0.0141], ["C", 0.9992, 0.3338, 0.0126], ["Si", 0.1655, 0.6661, 0.0552], ["Si", 0.333, 0.0001, 0.0549], ["Si", 0.1668, 0.1671, 0.0546], ["Si", 0.3321, 0.4999, 0.0549], ["Si", 0.4994, 0.8335, 0.0562], ["Si", 0.499, 0.3328, 0.055], ["Si", 0.6652, 0.6657, 0.0565], ["Si", 0.8336, 0.9999, 0.0562], ["Si", 0.6674, 0.1675, 0.0557], ["Si", 0.8333, 0.5005, 0.0553], ["Si", 0.0001, 0.8339, 0.0555], ["Si", 0.0003, 0.3338, 0.0546], ["C", 0.1667, 0.5, 0.0694], ["C", 0.3333, 0.8333, 0.0694], ["C", 0.1667, 1.0, 0.0694], ["C", 0.3333, 0.3333, 0.0694], ["C", 0.5, 0.6667, 0.0694], ["C", 0.5, 0.1667, 0.0694], ["C", 0.6667, 0.5, 0.0694], ["C", 0.8333, 0.8333, 0.0694], ["C", 0.6667, 1.0, 0.0694], ["C", 0.8333, 0.3333, 0.0694], ["C", 0.0, 0.6667, 0.0694], ["C", 0.0, 0.1667, 0.0694], ["Si", 0.1667, 0.5, 0.1112], ["Si", 0.3333, 0.8333, 0.1112], ["Si", 0.1667, 1.0, 0.1112], ["Si", 0.3333, 0.3333, 0.1112], ["Si", 0.5, 0.6667, 0.1112], ["Si", 0.5, 0.1667, 0.1112], ["Si", 0.6667, 0.5, 0.1112], ["Si", 0.8333, 0.8333, 0.1112], ["Si", 0.6667, 1.0, 0.1112], ["Si", 0.8333, 0.3333, 0.1112], ["Si", 0.0, 0.6667, 0.1112], ["Si", 0.0, 0.1667, 0.1112], ["C", 0.1667, 0.6667, 0.1251], ["C", 0.3333, 0.0, 0.1251], ["C", 0.1667, 0.1667, 0.1251], ["C", 0.3333, 0.5, 0.1251], ["C", 0.5, 0.8333, 0.1251], ["C", 0.5, 0.3333, 0.1251], ["C", 0.6667, 0.6667, 0.1251], ["C", 0.8333, 0.0, 0.1251], ["C", 0.6667, 0.1667, 0.1251], ["C", 0.8333, 0.5, 0.1251], ["C", 0.0, 0.8333, 0.1251], ["C", 0.0, 0.3333, 0.1251], ["Si", 0.1667, 0.6667, 0.1668], ["Si", 0.3333, 0.0, 0.1668], ["Si", 0.1667, 0.1667, 0.1668], ["Si", 0.3333, 0.5, 0.1668], ["Si", 0.5, 0.8333, 0.1668], ["Si", 0.5, 0.3333, 0.1668], ["Si", 0.6667, 0.6667, 0.1668], ["Si", 0.8333, 0.0, 0.1668], ["Si", 0.6667, 0.1667, 0.1668], ["Si", 0.8333, 0.5, 0.1668], ["Si", 0.0, 0.8333, 0.1668], ["Si", 0.0, 0.3333, 0.1668], ["C", 1.0, 0.5, 0.1805], ["C", 0.1667, 0.8333, 0.1805], ["C", 0.0, 0.0, 0.1805], ["C", 0.1667, 0.3333, 0.1805], ["C", 0.3333, 0.6667, 0.1805], ["C", 0.3333, 0.1667, 0.1805], ["C", 0.5, 0.5, 0.1805], ["C", 0.6667, 0.8333, 0.1805], ["C", 0.5, 1.0, 0.1805], ["C", 0.6667, 0.3333, 0.1805], ["C", 0.8333, 0.6667, 0.1805], ["C", 0.8333, 0.1667, 0.1805], ["Si", 1.0, 0.5, 0.2223], ["Si", 0.1667, 0.8333, 0.2223], ["Si", 0.0, 0.0, 0.2223], ["Si", 0.1667, 0.3333, 0.2223], ["Si", 0.3333, 0.6667, 0.2223], ["Si", 0.3333, 0.1667, 0.2223], ["Si", 0.5, 0.5, 0.2223], ["Si", 0.6667, 0.8333, 0.2223], ["Si", 0.5, 1.0, 0.2223], ["Si", 0.6667, 0.3333, 0.2223], ["Si", 0.8333, 0.6667, 0.2223], ["Si", 0.8333, 0.1667, 0.2223], ["C", 0.1667, 0.6667, 0.2362], ["C", 0.3333, 0.0, 0.2362], ["C", 0.1667, 0.1667, 0.2362], ["C", 0.3333, 0.5, 0.2362], ["C", 0.5, 0.8333, 0.2362], ["C", 0.5, 0.3333, 0.2362], ["C", 0.6667, 0.6667, 0.2362], ["C", 0.8333, 0.0, 0.2362], ["C", 0.6667, 0.1667, 0.2362], ["C", 0.8333, 0.5, 0.2362], ["C", 0.0, 0.8333, 0.2362], ["C", 0.0, 0.3333, 0.2362], ["H", 0.1667, 0.6667, 0.2599], ["H", 0.3333, 0.0, 0.2599], ["H", 0.1667, 0.1667, 0.2599], ["H", 0.3333, 0.5, 0.2599], ["H", 0.5, 0.8333, 0.2599], ["H", 0.5, 0.3333, 0.2599], ["H", 0.6667, 0.6667, 0.2599], ["H", 0.8333, 0.0, 0.2599], ["H", 0.6667, 0.1667, 0.2599], ["H", 0.8333, 0.5, 0.2599], ["H", 0.0, 0.8333, 0.2599], ["H", 0.0, 0.3333, 0.2599], ["O", 0.0112, 0.5291, 0.8272], ["Y", 0.3536, 0.5487, 0.9333], ["O", 0.1017, 0.6224, 0.7636], ["Al", 0.2113, 0.7123, 0.8757], ["O", 0.2869, 0.7725, 0.6883], ["O", 0.4948, 0.5023, 0.9636], ["O", 0.7388, 0.4929, 0.6976], ["Y", 0.3844, 0.5304, 0.7891], ["O", 0.7895, 0.3614, 0.7564], ["O", 0.7333, 0.8598, 0.8529], ["Y", 0.0148, 0.7086, 0.6803], ["O", 0.8769, 0.8719, 0.6938], ["O", 0.8602, 0.215, 0.7079], ["O", 0.3374, 0.6918, 0.9642], ["O", 0.8267, 0.933, 0.7783], ["O", 0.5334, 0.9031, 0.7239], ["O", 0.2755, 0.3343, 0.8179], ["Y", 0.5028, 0.771, 0.8626], ["O", 0.5126, 0.5104, 0.6396], ["Y", 0.5139, 0.8226, 0.6764], ["Al", 0.8372, 0.8435, 0.6564], ["Y", 0.0325, 0.4166, 0.7387], ["O", 0.6832, 0.8416, 0.642], ["O", 0.3202, 0.5787, 0.748], ["O", 0.665, 0.3423, 0.6424], ["Y", 0.2884, 0.7832, 0.738], ["O", 0.1427, 0.8782, 0.7185], ["Y", 0.9522, 0.892, 0.7402], ["Y", 0.0446, 0.173, 0.6771], ["O", 0.2699, 0.5806, 0.8747], ["Y", 0.3282, 0.0081, 0.6713], ["Y", 0.7465, 0.2151, 0.9299], ["O", 0.8539, 0.1853, 0.6441], ["O", 0.5189, 0.7256, 0.8123], ["O", 0.5632, 0.7028, 0.912], ["Y", 0.0419, 0.8911, 0.8671], ["Al", 0.3554, 0.4872, 0.7198], ["O", 0.1749, 0.3746, 0.7064], ["O", 0.5899, 0.5172, 0.789], ["O", 0.8287, 0.1389, 0.965], ["O", 0.4482, 0.3987, 0.733], ["O", 0.8767, 0.6987, 0.769], ["Y", 0.0515, 0.1356, 0.7988], ["O", 0.0544, 0.6614, 0.895], ["O", 0.703, 0.3361, 0.8365], ["O", 0.6676, 0.3296, 0.9645], ["Y", 0.6554, 0.1284, 0.733], ["O", 0.1568, 0.8414, 0.6425], ["O", 0.3332, 0.3506, 0.9103], ["Y", 0.7597, 0.8807, 0.9394], ["Y", 0.8289, 0.3485, 0.6726], ["O", 0.0183, 0.9186, 0.8195], ["Y", 0.3087, 0.1526, 0.7326], ["O", 0.5246, 0.0108, 0.965], ["O", 0.508, 0.9605, 0.8366], ["O", 0.2297, 0.1499, 0.6911], ["Y", 0.5279, 0.351, 0.9317], ["Y", 0.7801, 0.7443, 0.809], ["Y", 0.6707, 0.961, 0.8032], ["O", 0.886, 0.3015, 0.8909], ["Y", 0.8765, 0.4752, 0.8668], ["O", 0.9904, 0.0, 0.6412], ["Y", 0.9465, 0.6548, 0.9359], ["O", 0.0064, 0.5144, 0.6422], ["O", 0.3651, 0.1852, 0.6414], ["O", 0.1496, 0.8258, 0.9634], ["O", 0.2057, 0.8293, 0.8487], ["Y", 0.4124, 0.0467, 0.8697], ["Y", 0.2585, 0.3729, 0.865], ["O", 0.4967, 0.1594, 0.7078], ["O", 0.3757, 0.8447, 0.8943], ["O", 0.5266, 0.1613, 0.9109], ["O", 0.1197, 0.0918, 0.7579], ["Y", 0.7042, 0.4985, 0.7453], ["O", 0.8098, 0.6894, 0.9661], ["O", 0.3927, 0.1336, 0.8265], ["O", 0.2271, 0.0091, 0.9016], ["O", 0.0204, 0.5258, 0.6979], ["O", 0.0765, 0.1426, 0.8788], ["O", 0.9907, 0.0023, 0.9631], ["O", 0.4998, 0.5005, 0.8587], ["Y", 0.3474, 0.945, 0.9357], ["O", 0.4401, 0.5983, 0.6904], ["O", 0.8595, 0.1456, 0.824], ["O", 0.3045, 0.9055, 0.7814], ["Y", 0.8574, 0.1005, 0.871], ["O", 0.725, 0.016, 0.9101], ["Y", 0.0886, 0.736, 0.8017], ["Y", 0.8604, 0.3357, 0.8017], ["Y", 0.5204, 0.3852, 0.6729], ["O", 0.74, 0.4946, 0.9082], ["O", 0.9805, 0.5018, 0.9628], ["Y", 0.2059, 0.5389, 0.6698], ["O", 0.1656, 0.3406, 0.6427], ["O", 0.1784, 0.338, 0.9612], ["O", 0.333, 0.1586, 0.9612], ["O", 0.3611, 0.6852, 0.639], ["O", 0.8487, 0.6668, 0.8489], ["O", 0.4994, 0.9929, 0.6442], ["O", 0.8469, 0.6933, 0.6426], ["Al", 0.4386, 0.0246, 0.8053], ["Y", 0.7008, 0.6514, 0.8837], ["O", 0.8916, 0.8285, 0.9086], ["Y", 0.1524, 0.141, 0.928], ["Y", 0.527, 0.3666, 0.8252], ["O", 0.0324, 0.313, 0.7794], ["O", 0.6013, 0.1025, 0.7835]]}, "structure_after_r2scan": {"lattice_angstrom": [[9.228, 5.328, 0.0], [-9.228, 5.328, 0.0], [0.0, 0.0, 45.3]], "sites_fractional": [["Si", 0.0023, 0.5028, 0.6051], ["Si", 0.1658, 0.8347, 0.6052], ["Si", 0.0014, 0.0014, 0.6039], ["Si", 0.1676, 0.3333, 0.6057], ["Si", 0.3384, 0.6691, 0.6034], ["Si", 0.341, 0.1713, 0.6055], ["Si", 0.5024, 0.5023, 0.6042], ["Si", 0.6689, 0.8348, 0.6043], ["Si", 0.5019, 0.9989, 0.607], ["Si", 0.6658, 0.3342, 0.6055], ["Si", 0.8356, 0.669, 0.6051], ["Si", 0.8376, 0.1699, 0.6069], ["C", 0.1686, 0.6691, 0.5914], ["C", 0.3356, 0.0006, 0.5922], ["C", 0.1701, 0.1678, 0.5921], ["C", 0.3335, 0.4992, 0.5908], ["C", 0.5043, 0.8365, 0.5909], ["C", 0.5029, 0.3358, 0.5904], ["C", 0.67, 0.6694, 0.5909], ["C", 0.835, 0.003, 0.5912], ["C", 0.6683, 0.1671, 0.5928], ["C", 0.8345, 0.5016, 0.592], ["C", 0.0008, 0.8344, 0.5907], ["C", 0.002, 0.3355, 0.5916], ["Si", 0.1667, 0.6669, 0.5496], ["Si", 0.3339, 0.0, 0.55], ["Si", 0.1675, 0.167, 0.5498], ["Si", 0.3328, 0.4991, 0.5494], ["Si", 0.5011, 0.8344, 0.5494], ["Si", 0.5004, 0.3334, 0.5493], ["Si", 0.6674, 0.6671, 0.5493], ["Si", 0.8332, 0.0008, 0.5495], ["Si", 0.6667, 0.1663, 0.5503], ["Si", 0.8332, 0.5003, 0.5498], ["Si", 1.0, 0.8333, 0.5493], ["Si", 0.0002, 0.3336, 0.5498], ["C", 0.1667, 0.5, 0.5356], ["C", 0.3333, 0.8333, 0.5356], ["C", 0.1667, 1.0, 0.5356], ["C", 0.3333, 0.3333, 0.5356], ["C", 0.5, 0.6667, 0.5356], ["C", 0.5, 0.1667, 0.5356], ["C", 0.6667, 0.5, 0.5356], ["C", 0.8333, 0.8333, 0.5356], ["C", 0.6667, 1.0, 0.5356], ["C", 0.8333, 0.3333, 0.5356], ["C", 0.0, 0.6667, 0.5356], ["C", 0.0, 0.1667, 0.5356], ["Si", 0.1667, 0.5, 0.4938], ["Si", 0.3333, 0.8333, 0.4938], ["Si", 0.1667, 1.0, 0.4938], ["Si", 0.3333, 0.3333, 0.4938], ["Si", 0.5, 0.6667, 0.4938], ["Si", 0.5, 0.1667, 0.4938], ["Si", 0.6667, 0.5, 0.4938], ["Si", 0.8333, 0.8333, 0.4938], ["Si", 0.6667, 1.0, 0.4938], ["Si", 0.8333, 0.3333, 0.4938], ["Si", 0.0, 0.6667, 0.4938], ["Si", 0.0, 0.1667, 0.4938], ["C", 0.1667, 0.6667, 0.4799], ["C", 0.3333, 0.0, 0.4799], ["C", 0.1667, 0.1667, 0.4799], ["C", 0.3333, 0.5, 0.4799], ["C", 0.5, 0.8333, 0.4799], ["C", 0.5, 0.3333, 0.4799], ["C", 0.6667, 0.6667, 0.4799], ["C", 0.8333, 0.0, 0.4799], ["C", 0.6667, 0.1667, 0.4799], ["C", 0.8333, 0.5, 0.4799], ["C", 0.0, 0.8333, 0.4799], ["C", 0.0, 0.3333, 0.4799], ["Si", 0.1667, 0.6667, 0.4382], ["Si", 0.3333, 0.0, 0.4382], ["Si", 0.1667, 0.1667, 0.4382], ["Si", 0.3333, 0.5, 0.4382], ["Si", 0.5, 0.8333, 0.4382], ["Si", 0.5, 0.3333, 0.4382], ["Si", 0.6667, 0.6667, 0.4382], ["Si", 0.8333, 0.0, 0.4382], ["Si", 0.6667, 0.1667, 0.4382], ["Si", 0.8333, 0.5, 0.4382], ["Si", 0.0, 0.8333, 0.4382], ["Si", 0.0, 0.3333, 0.4382], ["C", 1.0, 0.5, 0.4244], ["C", 0.1667, 0.8333, 0.4244], ["C", 0.0, 0.0, 0.4244], ["C", 0.1667, 0.3333, 0.4244], ["C", 0.3333, 0.6667, 0.4244], ["C", 0.3333, 0.1667, 0.4244], ["C", 0.5, 0.5, 0.4244], ["C", 0.6667, 0.8333, 0.4244], ["C", 0.5, 1.0, 0.4244], ["C", 0.6667, 0.3333, 0.4244], ["C", 0.8333, 0.6667, 0.4244], ["C", 0.8333, 0.1667, 0.4244], ["Si", 1.0, 0.5, 0.3826], ["Si", 0.1667, 0.8333, 0.3826], ["Si", 0.0, 0.0, 0.3826], ["Si", 0.1667, 0.3333, 0.3826], ["Si", 0.3333, 0.6667, 0.3826], ["Si", 0.3333, 0.1667, 0.3826], ["Si", 0.5, 0.5, 0.3826], ["Si", 0.6667, 0.8333, 0.3826], ["Si", 0.5, 1.0, 0.3826], ["Si", 0.6667, 0.3333, 0.3826], ["Si", 0.8333, 0.6667, 0.3826], ["Si", 0.8333, 0.1667, 0.3826], ["C", 0.1667, 0.6667, 0.3687], ["C", 0.3333, 0.0, 0.3687], ["C", 0.1667, 0.1667, 0.3687], ["C", 0.3333, 0.5, 0.3687], ["C", 0.5, 0.8333, 0.3687], ["C", 0.5, 0.3333, 0.3687], ["C", 0.6667, 0.6667, 0.3687], ["C", 0.8333, 0.0, 0.3687], ["C", 0.6667, 0.1667, 0.3687], ["C", 0.8333, 0.5, 0.3687], ["C", 0.0, 0.8333, 0.3687], ["C", 0.0, 0.3333, 0.3687], ["H", 0.1667, 0.6667, 0.3451], ["H", 0.3333, 0.0, 0.3451], ["H", 0.1667, 0.1667, 0.3451], ["H", 0.3333, 0.5, 0.3451], ["H", 0.5, 0.8333, 0.3451], ["H", 0.5, 0.3333, 0.3451], ["H", 0.6667, 0.6667, 0.3451], ["H", 0.8333, 0.0, 0.3451], ["H", 0.6667, 0.1667, 0.3451], ["H", 0.8333, 0.5, 0.3451], ["H", 0.0, 0.8333, 0.3451], ["H", 0.0, 0.3333, 0.3451], ["Si", 0.9961, 0.4964, 0.9984], ["Si", 0.1587, 0.8264, 0.9991], ["Si", 0.9972, 0.9959, 0.9986], ["Si", 0.1642, 0.3304, 0.9971], ["Si", 0.3294, 0.6674, 0.9992], ["Si", 0.3302, 0.1608, 0.9978], ["Si", 0.4934, 0.4953, 0.9991], ["Si", 0.6626, 0.8312, 0.0102], ["Si", 0.5059, 0.0037, 0.9999], ["Si", 0.6672, 0.3313, 0.9996], ["Si", 0.8276, 0.6671, 0.0006], ["Si", 0.8327, 0.1636, 0.9999], ["C", 0.1629, 0.6636, 0.0134], ["C", 0.3314, 0.9956, 0.0123], ["C", 0.1646, 0.1637, 0.0121], ["C", 0.3298, 0.4992, 0.0127], ["C", 0.4965, 0.8329, 0.0145], ["C", 0.4969, 0.3297, 0.0125], ["C", 0.6595, 0.6617, 0.0147], ["C", 0.8327, 0.9969, 0.0146], ["C", 0.6685, 0.1672, 0.0145], ["C", 0.8308, 0.5004, 0.0134], ["C", 0.9966, 0.8317, 0.0138], ["C", 0.9993, 0.3313, 0.0128], ["Si", 0.1654, 0.6654, 0.055], ["Si", 0.3328, 0.9996, 0.0547], ["Si", 0.1667, 0.1661, 0.0545], ["Si", 0.3316, 0.499, 0.0547], ["Si", 0.4983, 0.8332, 0.0567], ["Si", 0.4986, 0.332, 0.0548], ["Si", 0.6652, 0.6648, 0.0569], ["Si", 0.8344, 0.0004, 0.0567], ["Si", 0.6672, 0.1676, 0.0556], ["Si", 0.8335, 0.5001, 0.0551], ["Si", 0.0003, 0.8332, 0.0553], ["Si", 0.0003, 0.3337, 0.0547], ["C", 0.1667, 0.5, 0.0694], ["C", 0.3333, 0.8333, 0.0694], ["C", 0.1667, 1.0, 0.0694], ["C", 0.3333, 0.3333, 0.0694], ["C", 0.5, 0.6667, 0.0694], ["C", 0.5, 0.1667, 0.0694], ["C", 0.6667, 0.5, 0.0694], ["C", 0.8333, 0.8333, 0.0694], ["C", 0.6667, 1.0, 0.0694], ["C", 0.8333, 0.3333, 0.0694], ["C", 0.0, 0.6667, 0.0694], ["C", 0.0, 0.1667, 0.0694], ["Si", 0.1667, 0.5, 0.1112], ["Si", 0.3333, 0.8333, 0.1112], ["Si", 0.1667, 1.0, 0.1112], ["Si", 0.3333, 0.3333, 0.1112], ["Si", 0.5, 0.6667, 0.1112], ["Si", 0.5, 0.1667, 0.1112], ["Si", 0.6667, 0.5, 0.1112], ["Si", 0.8333, 0.8333, 0.1112], ["Si", 0.6667, 1.0, 0.1112], ["Si", 0.8333, 0.3333, 0.1112], ["Si", 0.0, 0.6667, 0.1112], ["Si", 0.0, 0.1667, 0.1112], ["C", 0.1667, 0.6667, 0.1251], ["C", 0.3333, 0.0, 0.1251], ["C", 0.1667, 0.1667, 0.1251], ["C", 0.3333, 0.5, 0.1251], ["C", 0.5, 0.8333, 0.1251], ["C", 0.5, 0.3333, 0.1251], ["C", 0.6667, 0.6667, 0.1251], ["C", 0.8333, 0.0, 0.1251], ["C", 0.6667, 0.1667, 0.1251], ["C", 0.8333, 0.5, 0.1251], ["C", 0.0, 0.8333, 0.1251], ["C", 0.0, 0.3333, 0.1251], ["Si", 0.1667, 0.6667, 0.1668], ["Si", 0.3333, 0.0, 0.1668], ["Si", 0.1667, 0.1667, 0.1668], ["Si", 0.3333, 0.5, 0.1668], ["Si", 0.5, 0.8333, 0.1668], ["Si", 0.5, 0.3333, 0.1668], ["Si", 0.6667, 0.6667, 0.1668], ["Si", 0.8333, 0.0, 0.1668], ["Si", 0.6667, 0.1667, 0.1668], ["Si", 0.8333, 0.5, 0.1668], ["Si", 0.0, 0.8333, 0.1668], ["Si", 0.0, 0.3333, 0.1668], ["C", 1.0, 0.5, 0.1805], ["C", 0.1667, 0.8333, 0.1805], ["C", 0.0, 0.0, 0.1805], ["C", 0.1667, 0.3333, 0.1805], ["C", 0.3333, 0.6667, 0.1805], ["C", 0.3333, 0.1667, 0.1805], ["C", 0.5, 0.5, 0.1805], ["C", 0.6667, 0.8333, 0.1805], ["C", 0.5, 1.0, 0.1805], ["C", 0.6667, 0.3333, 0.1805], ["C", 0.8333, 0.6667, 0.1805], ["C", 0.8333, 0.1667, 0.1805], ["Si", 1.0, 0.5, 0.2223], ["Si", 0.1667, 0.8333, 0.2223], ["Si", 0.0, 0.0, 0.2223], ["Si", 0.1667, 0.3333, 0.2223], ["Si", 0.3333, 0.6667, 0.2223], ["Si", 0.3333, 0.1667, 0.2223], ["Si", 0.5, 0.5, 0.2223], ["Si", 0.6667, 0.8333, 0.2223], ["Si", 0.5, 1.0, 0.2223], ["Si", 0.6667, 0.3333, 0.2223], ["Si", 0.8333, 0.6667, 0.2223], ["Si", 0.8333, 0.1667, 0.2223], ["C", 0.1667, 0.6667, 0.2362], ["C", 0.3333, 0.0, 0.2362], ["C", 0.1667, 0.1667, 0.2362], ["C", 0.3333, 0.5, 0.2362], ["C", 0.5, 0.8333, 0.2362], ["C", 0.5, 0.3333, 0.2362], ["C", 0.6667, 0.6667, 0.2362], ["C", 0.8333, 0.0, 0.2362], ["C", 0.6667, 0.1667, 0.2362], ["C", 0.8333, 0.5, 0.2362], ["C", 0.0, 0.8333, 0.2362], ["C", 0.0, 0.3333, 0.2362], ["H", 0.1667, 0.6667, 0.2599], ["H", 0.3333, 0.0, 0.2599], ["H", 0.1667, 0.1667, 0.2599], ["H", 0.3333, 0.5, 0.2599], ["H", 0.5, 0.8333, 0.2599], ["H", 0.5, 0.3333, 0.2599], ["H", 0.6667, 0.6667, 0.2599], ["H", 0.8333, 0.0, 0.2599], ["H", 0.6667, 0.1667, 0.2599], ["H", 0.8333, 0.5, 0.2599], ["H", 0.0, 0.8333, 0.2599], ["H", 0.0, 0.3333, 0.2599], ["O", 0.9992, 0.4998, 0.8268], ["Y", 0.3417, 0.5287, 0.9339], ["O", 0.0893, 0.5929, 0.7634], ["Al", 0.1997, 0.6869, 0.8755], ["O", 0.2734, 0.7571, 0.6869], ["O", 0.4947, 0.4976, 0.9629], ["O", 0.7401, 0.4846, 0.697], ["Y", 0.3705, 0.5104, 0.7905], ["O", 0.7768, 0.3348, 0.7559], ["O", 0.7249, 0.8368, 0.8525], ["Y", 0.0165, 0.6913, 0.679], ["O", 0.8703, 0.8771, 0.6935], ["O", 0.8472, 0.1938, 0.7069], ["O", 0.3416, 0.689, 0.9634], ["O", 0.8138, 0.9069, 0.7785], ["O", 0.5165, 0.8805, 0.7226], ["O", 0.2601, 0.3082, 0.8176], ["Y", 0.4954, 0.7508, 0.8642], ["O", 0.5104, 0.5066, 0.6394], ["Y", 0.5045, 0.8085, 0.6754], ["Al", 0.8331, 0.8358, 0.6564], ["Y", 0.0199, 0.3891, 0.7381], ["O", 0.6796, 0.8348, 0.6415], ["O", 0.3139, 0.555, 0.7484], ["O", 0.6638, 0.3371, 0.6419], ["Y", 0.2738, 0.7584, 0.7372], ["O", 0.1239, 0.8478, 0.7191], ["Y", 0.943, 0.8711, 0.7397], ["Y", 0.0308, 0.1525, 0.6771], ["O", 0.261, 0.5582, 0.8731], ["Y", 0.3249, 0.9982, 0.6701], ["Y", 0.7284, 0.1838, 0.9302], ["O", 0.8505, 0.1789, 0.6431], ["O", 0.5113, 0.7021, 0.8134], ["O", 0.5526, 0.6752, 0.9105], ["Y", 0.0305, 0.8625, 0.8663], ["Al", 0.3487, 0.4693, 0.7194], ["O", 0.1685, 0.3518, 0.7064], ["O", 0.5706, 0.4879, 0.7872], ["O", 0.8326, 0.1395, 0.9651], ["O", 0.4464, 0.3799, 0.7278], ["O", 0.8642, 0.6731, 0.7684], ["Y", 0.0417, 0.1086, 0.7991], ["O", 0.0408, 0.6351, 0.894], ["O", 0.6901, 0.311, 0.8354], ["O", 0.6692, 0.3238, 0.9637], ["Y", 0.6448, 0.1029, 0.7334], ["O", 0.1537, 0.8357, 0.6415], ["O", 0.3254, 0.3322, 0.9102], ["Y", 0.753, 0.8453, 0.9382], ["Y", 0.8218, 0.333, 0.6722], ["O", 0.006, 0.89, 0.8188], ["Y", 0.2991, 0.137, 0.731], ["O", 0.5242, 0.0057, 0.9644], ["O", 0.4984, 0.9362, 0.8377], ["O", 0.21, 0.117, 0.6904], ["Y", 0.5198, 0.3332, 0.932], ["Y", 0.7673, 0.7163, 0.808], ["Y", 0.6648, 0.9379, 0.8054], ["O", 0.8676, 0.2713, 0.8909], ["Y", 0.8626, 0.4455, 0.8664], ["O", 0.9845, 0.991, 0.6404], ["Y", 0.938, 0.632, 0.9355], ["O", 0.0031, 0.508, 0.6419], ["O", 0.364, 0.1809, 0.6413], ["O", 0.1427, 0.8163, 0.9629], ["O", 0.195, 0.8035, 0.8483], ["Y", 0.3991, 0.0227, 0.8697], ["Y", 0.2498, 0.3497, 0.8649], ["O", 0.4888, 0.1393, 0.708], ["O", 0.3616, 0.819, 0.8946], ["O", 0.5132, 0.14, 0.9104], ["O", 0.1133, 0.0674, 0.7581], ["Y", 0.696, 0.4749, 0.7443], ["O", 0.8067, 0.6799, 0.9653], ["O", 0.378, 0.1036, 0.8258], ["O", 0.2146, 0.9825, 0.9017], ["O", 0.017, 0.5047, 0.6975], ["O", 0.0699, 0.1211, 0.879], ["O", 0.9822, 0.9896, 0.9625], ["O", 0.4894, 0.4705, 0.8571], ["Y", 0.3402, 0.9227, 0.9359], ["O", 0.4277, 0.5835, 0.69], ["O", 0.8546, 0.1236, 0.8253], ["O", 0.2944, 0.871, 0.7819], ["Y", 0.8496, 0.0745, 0.8721], ["O", 0.7138, 0.9848, 0.9109], ["Y", 0.0764, 0.708, 0.8012], ["Y", 0.8489, 0.3076, 0.8014], ["Y", 0.5208, 0.3815, 0.6722], ["O", 0.7306, 0.4723, 0.9074], ["O", 0.9882, 0.4978, 0.9628], ["Y", 0.2014, 0.5202, 0.6692], ["O", 0.1595, 0.3274, 0.6422], ["O", 0.1772, 0.3319, 0.9611], ["O", 0.3299, 0.1501, 0.9609], ["O", 0.3523, 0.6744, 0.6388], ["O", 0.8375, 0.6387, 0.8477], ["O", 0.4958, 0.9851, 0.6435], ["O", 0.8449, 0.6877, 0.6423], ["Al", 0.4265, 0.993, 0.8057], ["Y", 0.6879, 0.6212, 0.882], ["O", 0.8788, 0.8026, 0.907], ["Y", 0.1473, 0.1207, 0.9279], ["Y", 0.5121, 0.3365, 0.8235], ["O", 0.0086, 0.2729, 0.7776], ["O", 0.5901, 0.0728, 0.7841]]}, "definitions": "The barrier for holes is the channel's valence edge less the insulator's, and that for electrons is the insulator's conduction edge less the channel's. By our own rule, the glass's valence edge passes over one filled level for every 20 anions, which in oxides usually puts it 0.2 to 0.7 eV under the highest, and with nitrogen can put it further. Its conduction edge passes over up to as many empty levels that are spread over fewer than ten atoms.", "run_times": ["r²SCAN and HSE06 on the channel's crystal (8 atoms): 8 s on 16 vCPUs (Intel Xeon).", "melt, quench and vibrations of the glass with PET-MAD, 6 runs (100 atoms): 1,407 to 1,757 s each on 4 vCPUs (AMD EPYC).", "r²SCAN relaxation of the glass in the DFT code, 6 runs (100 atoms): 154 to 314 s each on 16 vCPUs (AMD EPYC).", "levels of the glass in the DFT code, once with HSE06 and twice with dielectric-dependent PBE0, 6 runs (100 atoms): 286 to 358 s each on 16 vCPUs (AMD EPYC, Intel Xeon).", "melt and quench of the insulator on the channel with PET-MAD, 10 runs (275 atoms): 812 to 1,615 s each on 16 vCPUs (AMD EPYC, Intel Xeon).", "r²SCAN relaxation of the stack in the DFT code, 10 runs (371 atoms): 208 to 625 s each on 16 vCPUs (AMD EPYC, Intel Xeon)."]}